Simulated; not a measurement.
{"film": "amorphous Na₂Si₂O₅", "guest": "Mg", "method": "Plane-wave PAW DFT in our DFT code, at Γ, in fixed periodic cells with one added atom of the guest. Many starts were proposed by a learned potential, and r²SCAN found every structure here, with a cutoff of 330 eV, coarse grids and a held total spin. Energies are single points at those structures, with a free spin and the program's search for lower electronic states, in r²SCAN, r²SCAN+rVV10 and PBEsol at 570 eV, and in HSE06 and DD-PBE0 at 510 eV. (The cutoffs are smooth, and the program's warnings quote their upper ends, 10% higher.) Another method may prefer another site, spin or path than r²SCAN's. DD-PBE0 is PBE0 with 1/ε∞ of exact exchange, here 0.44. A full shell with a wide gap was tested for a magnetic state only in r²SCAN. There is no spin–orbit coupling, and no thermal or zero-point term. A cell's highest filled and lowest empty Kohn–Sham levels are given where they lie at the guest, shifted for its images, which can put them outside the gap.", "cells": "The film is modelled by 6 periodic cells, with no surface, which were chosen from 8 for a low energy, a wide gap and few dangling bonds. First the learned potential PET-MAD-S 1.6 quenched them from the melt at a median rate of about 70 K/ps, with springs to keep hot anions from pairing. r²SCAN, in an earlier build of our DFT code, then aged each by keeping whichever of over 100 local disturbances lowered it, and r²SCAN+rVV10 relaxed it to zero stress. This record uses 2 of them.", "check_against_measurements": "We found no measured energy of solution or charge level to check these against. Ten ions' bonds in silica, two silicate glasses and As₂Se₃ were a mean of 3.7% from those in X-ray absorption, and mostly too long, which missed our mark of 3%. The measured ions have compensating charges nearby, which these lack, and six are in a glass of another composition.", "known_errors": "Cells scatter by a median 0.14 eV, and in 10 trials another seed's first search moved the stablest energy by a mean of 0.15 eV (each about 6% of a typical one), and at worst by 0.65 eV. In cells four times as large, 9 energies at charge +1 moved by a mean of 0.02 eV (about 1%), 16 at +2 by 0.10 eV (2%), and 10 at higher charges by 0.25 eV (5%), and at worst by 0.53 eV. About a tenth of charged sites have a potential that is centred away from the guest, and can be further off. VASP's r²SCAN, at the same structures, differed from 21 energies of solution by a mean of 0.04 eV (1.5%). A search twice as hard found a site over 0.1 eV lower for 16 of 81 charges, and ended that much higher for 3. Real films have rarer and deeper sites, and other defects, than a few small cells do, and their density may differ.", "film_alone": {"atoms_in_a_cell": {"Na": 24, "O": 60, "Si": 24}, "density_g_per_cm3": 2.49, "r²SCAN_permittivity_at_Γ_as_a_median_of_three_cells": {"static": 5.92, "optical": 2.27}, "gap_at_Γ_eV": {"r²SCAN": 4.28, "r²SCAN+rVV10": 4.16, "PBEsol": 3.69, "HSE06": 5.36, "DD-PBE0": 8.0}}, "definitions": "An energy of solution is that of moving one atom from its own crystal (hcp Mg, relaxed in each semilocal method on a dense mesh), or from the vacuum, to the lowest site found in a cell. Any electrons go to or from the middle of that method's gap. A real contact sets another Fermi level, and each eV higher adds the charge × 1 eV, so a negative energy needn't mean that the metal dissolves. A charge is the whole cell's, and needn't be the guest's oxidation state. Its images are corrected by Kumagai and Oba's scheme. Charges from 0 to +2 were tried. A learned potential relaxed over 100 starts in a cell, in its voids and its bonds, and at each charge r²SCAN relaxed the lowest few and some others. In cell 1 r²SCAN also started from low sites found there for Ru, Ir, W and Co. In cell 2 r²SCAN also started from low sites found there for Zn, Cu and W. The guest replaces no atom, so a slow reaction with the film could end lower. A charge has values only if r²SCAN leaves no loose electron, hole or spin in the film in at least half of the cells, though the film's own bonds may take up or give a pair of electrons. A level under 0 or over the gap lies in a band. Two of the film's atoms count as bonded up to 0.33 Å over their covalent radii's sum, unless both are Si, Ge, B or P and they share two or more N, O or C neighbours. A bond is listed as broken or made only if their distance also changes by over 0.5 Å, and a metal's contacts with metals, Si or Ge aren't listed.", "stablest_charge_at_mid-gap": {"r²SCAN": "+2", "r²SCAN+rVV10": "+2", "PBEsol": "+2", "HSE06": "+2", "DD-PBE0": "+2"}, "its_mean_energy_of_solution_eV": {"from_its_crystal": {"r²SCAN": -2.92, "r²SCAN+rVV10": -3.08, "PBEsol": -2.71}, "from_the_free_atom": {"r²SCAN": -4.63, "r²SCAN+rVV10": -4.9, "PBEsol": -4.42, "HSE06": -4.94, "DD-PBE0": -5.71}}, "mean_charge_levels_over_the_valence_edge_eV": {"r²SCAN": {"+2/0": 3.5}, "r²SCAN+rVV10": {"+2/0": 3.46}, "PBEsol": {"+2/0": 3.18}, "HSE06": {"+2/0": 4.43}, "DD-PBE0": {"+2/0": 6.12}}, "methods_agree_on": {"the_stablest_charge": true, "the_sign_from_its_crystal": true, "the_sign_from_the_free_atom": true}, "by_charge": {"0": {"mean_from_its_crystal_eV": {"r²SCAN": -0.19, "r²SCAN+rVV10": -0.32, "PBEsol": -0.04}, "mean_from_the_free_atom_eV": {"r²SCAN": -1.9, "r²SCAN+rVV10": -2.14, "PBEsol": -1.76, "HSE06": -1.44, "DD-PBE0": -1.47}, "r²SCAN_lowest_sites": {"cell 1": {"from_its_crystal_eV": -0.24, "film's_bonds_changed": {"broken": {"Na–O": 3, "Si–O": 2}, "made": {"Na–O": 3, "Si–O": 1}}, "neighbours_Å": "O 1.90, O 1.91, O 1.98, O 2.00, O 2.54", "guest's_Bader_charge_e": 1.74, "cell's_moment_μB": 0, "atoms_within_3.6_Å_of_the_guest_xyz": "O -1.76 0.68 0.27; O 1.33 -0.31 1.34; O 0.96 0.67 -1.60; O -0.78 -1.75 -0.56; O 0.79 2.40 0.24; Na 1.16 -1.61 -1.97; Si 1.89 1.93 -1.02; Na -2.15 -1.44 1.40; Si 2.83 -0.17 0.82; Na -2.39 -0.14 -1.80; Si -2.24 2.19 0.54; O 3.11 1.14 -0.15; Na -0.64 2.53 -2.06; O 3.07 -1.50 -0.15; Si 0.31 3.16 1.59; O -1.29 2.82 1.75; Si -1.43 -3.08 -1.15"}, "cell 2": {"from_its_crystal_eV": -0.14, "film's_bonds_changed": {"broken": {"Na–O": 4, "Si–O": 1}, "made": {"Na–O": 1}}, "neighbours_Å": "O 1.96, O 2.00, O 2.01, O 2.04, O 2.39, Na 3.24", "guest's_Bader_charge_e": 1.76, "cell's_moment_μB": 0, "highest_filled_level": {"over_the_film's_valence_edge_eV": 1.61, "share_on_the_guest": 0.01}, "atoms_within_3.6_Å_of_the_guest_xyz": "O -0.13 1.92 -0.38; O -0.14 -0.05 2.00; O -1.72 -0.40 -0.96; O 1.92 0.25 0.63; O 0.37 -2.35 -0.22; Si 1.63 0.36 2.25; Na -2.13 -2.26 0.34; Na 2.81 -0.90 -1.08; Na -2.89 0.98 0.94; Na 2.31 2.13 -0.69; Si -2.42 0.57 -2.05; Na 0.48 -0.56 -3.15; Si -0.51 3.18 0.46; Si -0.95 -1.00 3.06; O -1.22 1.10 -3.07; Na 1.76 -2.51 1.69"}}}, "+2": {"mean_from_its_crystal_eV": {"r²SCAN": -2.92, "r²SCAN+rVV10": -3.08, "PBEsol": -2.71}, "mean_from_the_free_atom_eV": {"r²SCAN": -4.63, "r²SCAN+rVV10": -4.9, "PBEsol": -4.42, "HSE06": -4.94, "DD-PBE0": -5.71}, "r²SCAN_lowest_sites": {"cell 1": {"charge_correction_in_that_eV": 0.99, "film's_bonds_changed": {"broken": {"Na–O": 15}, "made": {"Na–O": 14}}, "neighbours_Å": "O 1.89, O 1.92, O 1.96, O 1.97", "guest's_Bader_charge_e": 1.75, "cell's_moment_μB": 0, "atoms_within_3.6_Å_of_the_guest_xyz": "O -1.18 -0.90 -1.17; O 1.29 -1.19 0.78; O -1.13 0.86 1.35; O 1.21 1.05 -1.15; Si 1.35 -0.92 2.34; Si -1.75 -0.16 -2.43; Si 0.61 1.64 -2.48; Na 3.00 -0.29 -0.45; Si -1.13 0.31 2.85; O -0.17 -1.04 3.02; O 1.72 0.66 2.66; O -0.54 0.68 -3.20; Na -0.18 -2.77 -1.87; Na -1.38 3.11 0.72"}, "cell 2": {"from_its_crystal_eV": -3.19, "charge_correction_in_that_eV": 0.84, "film's_bonds_changed": {"broken": {"Na–O": 30, "Si–O": 1}, "made": {"Na–O": 30, "Si–O": 1}}, "neighbours_Å": "O 1.93, O 1.96, O 1.97, O 1.98", "guest's_Bader_charge_e": 1.76, "cell's_moment_μB": 0, "atoms_within_3.6_Å_of_the_guest_xyz": "O 0.57 1.69 0.74; O 1.17 -1.15 1.09; O 0.44 -0.28 -1.90; O -1.98 -0.02 -0.10; Si 0.03 -1.76 -2.42; Si 1.72 2.55 0.05; O -0.58 -2.75 -1.34; Na -2.05 -2.36 0.36; Na -0.68 1.77 -2.66; Si 1.35 -1.75 2.54; Na -2.40 0.37 2.35; Si -3.24 0.39 -0.97; O 1.39 2.68 -1.58; Na 1.91 -2.80 -0.58; Na 3.37 -0.05 0.78"}}}}, "charges_with_no_value": {"+1": "In r²SCAN an electron lies in the film, away from the guest, in most or all of the cells."}, "run_times": ["the guest's starting places, by geometry alone, 2 runs: 25 to 26 s each on 4 vCPUs (Intel Xeon).", "relaxations with a learned potential, and not DFT, 12 runs (109 atoms): 7 to 47 s each on one shared H100.", "relaxations at each charge, in r²SCAN at the searches' cutoff, in our DFT code, 2 runs (109 atoms): 1,039 to 1,478 s each on 8 vCPUs (Intel Xeon).", "relaxations at each charge, in r²SCAN at the searches' cutoff, in our DFT code, 6 runs (109 atoms): 19 to 219 s each on 4 vCPUs (AMD EPYC 9755, Intel Xeon).", "single points in r²SCAN, then r²SCAN+rVV10, then PBEsol, with the search for lower states, in our DFT code, 6 runs (108 to 109 atoms): 43 to 98 s each on 8 vCPUs (AMD EPYC, AMD EPYC 9755).", "single points in HSE06, then DD-PBE0, with the search for lower states, in our DFT code, 2 runs (108 atoms): 13 to 14 s each on one H200.", "relaxations of the film with the guest taken out, in r²SCAN at the searches' cutoff, in our DFT code, 3 runs (108 atoms): 294 to 333 s each on 4 vCPUs (AMD EPYC 9755).", "single points in r²SCAN, with the search for lower states, in our DFT code, 3 runs (108 atoms): 63 to 121 s each on 8 vCPUs (AMD EPYC 9755).", "single points in HSE06, then DD-PBE0, with the search for lower states, in our DFT code, 4 runs (109 atoms): 14 to 17 s each on one H100.", "the free atom in r²SCAN, in our DFT code (1 atoms): 39 s on 8 vCPUs (AMD EPYC).", "the free atom in r²SCAN+rVV10, in our DFT code (1 atoms): 51 s on 8 vCPUs (AMD EPYC).", "the free atom in PBEsol, in our DFT code (1 atoms): 7 s on 8 vCPUs (AMD EPYC).", "the free atom in HSE06, in our DFT code (1 atoms): 27 s on 8 vCPUs (AMD EPYC).", "the free atom in DD-PBE0, in our DFT code (1 atoms): 35 s on 8 vCPUs (AMD EPYC).", "the guest's own crystal, relaxed in r²SCAN, in our DFT code (2 atoms): 18 s on 8 vCPUs (AMD EPYC).", "the guest's own crystal, relaxed in r²SCAN+rVV10, in our DFT code (2 atoms): 13 s on 8 vCPUs (AMD EPYC).", "the guest's own crystal, relaxed in PBEsol, in our DFT code (2 atoms): 9 s on 8 vCPUs (AMD EPYC)."]}